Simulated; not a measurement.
{"formula": "Cs3CoBr5", "space_group": "I4/mcm", "property": "vacancy", "of": {"defect": "Br vacancy", "site": ["Br", "16l", 0.1453, 0.6453, 0.3437], "charge": 0}, "method": {"name": "r²SCAN+U+rVV10 (U = 2.3 eV on Co) supercell, relaxed in a fixed cell", "program": "dft", "known_error": ""}, "notes": ["It is in a ferromagnetic supercell of 72 atoms that repeats every 13.4 Å.", "In the compound the chemical potential of Br is at most its element's, and wherever it is lower, the vacancy costs less by as much.", "Only the neutral defect was calculated, though in a crystal with a gap a charged one may cost less.", "An element's sites are numbered in the order in which the structure lists them.", "The remaining notes are on the crystal's structure and ground state.", "In our tests on five chlorides and bromides, the gap in r²SCAN with a U was up to 1.5 eV too narrow.", "r²SCAN+U+rVV10 can choose the wrong magnetic order, or give one to a crystal that really has none."], "caution": "The crystal's structure or ground state is in some doubt; see the notes after the results.", "structure": {"cell": {"a": 9.471, "c": 15.133}, "sites": [["Cs", "4a", 0, 0, 0.25], ["Cs", "8h", 0.1577, 0.6577, 0], ["Co", "4b", 0, 0.5, 0.25], ["Br", "4c", 0, 0, 0], ["Br", "16l", 0.1453, 0.6453, 0.3437]], "relaxed_in": "r²SCAN+U+rVV10 (U = 2.3 eV on Co)", "starting_structure": "a measured one from the Crystallography Open Database"}, "values": {"formation_energy_with_its_atom_put_in_its_element_eV": 2.86, "element_as": "solid Br₂ (space group Cmce)", "change_of_net_moment_muB": -1.0}, "ground_state": {"method": "r²SCAN+U+rVV10", "program": "dft", "energy_above_hull_meV_per_atom": 0, "magnetic_order": "ferromagnetic", "kind_of_order_is_decided_in_this_method": false}, "notes_on_the_results": {"notes": ["Of the sites that DFT relaxed, the cheapest is Br2.", "Relaxing moves the nearest atom, Co, by 0.39 Å outwards.", "The crystal's gap in r²SCAN+U+rVV10 is 3.09 eV, and the vacancy leaves 1.0 electrons in it, about 0.7 eV above the valence band, and 2.0 electrons in it, about 1.2 eV above the valence band, and 3.0 electrons in it, about 1.8 eV above the valence band. Further filled levels lie up to about 0.3 eV above the valence band.", "Taken as a simple anion's, the vacancy frees one electron. A U can hold it on single atoms, so relaxations were started with it on chosen atoms, and with none chosen. In the lowest, it goes mainly to 1 Co at 2.4 Å from the empty site. The moment within that atom's sphere is 1.9 μB, against 2.6 in the crystal. Every start ended in that state. Other placements may be lower.", "A learned potential (PET-OMat) gave DFT its first guesses, and found no other low minimum by pushing the atoms around this vacancy. Also relaxed: Br1, 0.21 eV higher (its largest move is Cs's 0.25 Å).", "The remaining notes are on the crystal's structure and ground state.", "The magnetic order is undecided, since the lowest states are too close to rank with confidence.", "The gap depends on the order: in r²SCAN+U+rVV10 and on the same k-points, another state, with opposed spins and no net moment, has a gap that is 0.08 eV wider."]}, "run_times": {"this_property": ["The learned potential PET-OMat, relaxations of a supercell with a vacancy (71 atoms, 2 defect positions): 50 s on 16 vCPUs (Intel Xeon).", "r²SCAN+U+rVV10 relaxation in a fixed cell, 5 runs (2 k-points, spin-polarised): from 67 s (72 atoms, 4 steps) to 2.2 min (71 atoms, 4 steps) on 16 vCPUs, summing to 8.2 min.", "r²SCAN+U+rVV10 single point (18 atoms, 2×2×2 k-mesh, spin-polarised): 25 s on 4 vCPUs (Intel Xeon).", "r²SCAN+U+rVV10 single point, 2 runs (spin-polarised): 11 s (18 atoms, 32 k-points) and 75 s (71 atoms, 8 k-points) on 16 vCPUs (AMD EPYC).", "Together these used 2.8 vCPU-hours.", "Its runs, timed or not, include those on the perfect crystal, but not any shared ones behind its element's energy."]}}